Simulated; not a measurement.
{"formula": "CaNiAs2", "space_group": "P4/nmm", "property": "Bader charges", "method": {"name": "r²SCAN, with Bader's analysis of the density", "program": "our DFT code", "known_error": "In our tests on over 100 crystals, our DFT code's and VASP's mean charges of an element differed by 0.01 e in the median, and by about 0.3 e at most, in perchlorates, where our DFT code's match a calculation with all the electrons."}, "notes": ["Sites are numbered by element in the order of the structure's list, and are given only where an element's atoms differ by 0.05 e or more.", "A Bader charge is not an oxidation state: in a salt it's usually smaller, and in an alloy it also counts how the atoms share the space.", "Our own script averages the atoms' charges, and gives any maximum of the density on a bond between two like atoms of a non-metal or metalloid to those atoms.", "Electrons between the atoms, as in an electride, count as an atom's unless the density has a maximum there."], "structure": {"origin_choice": 2, "cell": {"a": 3.947, "c": 9.834}, "sites": [["Ca", "2c", 0.25, 0.25, 0.2626], ["Ni", "2a", 0.75, 0.25, 0], ["As", "2b", 0.75, 0.25, 0.5], ["As", "2c", 0.25, 0.25, 0.8733]], "relaxed_in": "r²SCAN", "starting_structure": "a calculated one from the Alexandria database"}, "values": {"mean_charges_e": {"Ca": 1.41, "Ni": -0.01, "As": -0.7}, "charges_of_unlike_sites_e": {"As1": -0.64, "As2": -0.76}, "mean_basin_volumes_Å3": {"Ca": 13.4, "Ni": 13.0, "As": 25.1}}, "ground_state": {"method": "r²SCAN", "program": "our DFT code", "energy_above_hull_meV_per_atom": 48, "magnetic_order": "none"}, "notes_on_the_results": {"notes": ["The remaining notes are on the crystal's structure and ground state.", "Another structure of this formula, one from Alexandria in space group Cmcm, lies 9 meV per atom below the crystal."]}, "run_times": {"this_property": ["Our DFT code, r²SCAN single point with Bader charges (8 atoms, 588 k-points): 39 s on 4 vCPUs (Intel Xeon)."]}}